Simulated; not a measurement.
{"material": "amorphous Zr₄₈Si₂₆Hf₁₇La₉ oxide", "nominal_atomic_percent": {"Hf": 5.75, "La": 3.05, "O": 66.16, "Si": 8.8, "Zr": 16.24}, "how_its_cells_were_made": "The learned potential PET-MAD-S 1.6 cooled 6 melts of about 100 atoms (starting temperature 3900 to 4300 K) at 86 to 95 K/ps, with its pressure corrected to DFT's, to 45% of their starting temperature, and then to 300 K in a few ps. VASP, in r²SCAN+rVV10 without spin, then relaxed each glass's atoms and volume at 0 K. Springs kept the hot anions from pairing. So fast a quench leaves more disorder than a real glass has, and the composition may really crystallise or unmix.", "cells": 6, "density": {"method": "The volume that VASP's r²SCAN+rVV10 gave after the learned potential's quench.", "known_error": "It was 4% from the measured density (root mean square) in 45 oxide glasses and dense films.", "g_per_cm3": 5.5}, "thermal_conductivity": {"method": "Calculated by the harmonic theory of Allen and Feldman, in r²SCAN+rVV10 without spin, by our plane-wave PAW DFT code. That relaxed each cell's atoms again at its volume, to 0.003 eV/Å, and found its force constants by perturbation theory, at 500 eV and Γ. They were interpolated to 4×4×4 wavevectors, with the long-ranged forces of the Born charges. A mode's diffusivity sums its couplings to the others by the heat flux, and we gave that sum's delta function a Gaussian's standard deviation of 1.1 to 1.2 meV, which is four spacings of the lower half of the modes. The modes have Bose–Einstein statistics, and the structure is frozen at every temperature. Anharmonicity, the long free paths of sound waves, any electrons' heat and a film's interfaces are left out.", "known_error": "It usually reads low, and it failed its check on films. For about 55 bulk oxide glasses at room temperature, it gave a median 0.8 of the measured value, and 0.65 to 1.1 for eight in ten. About a quarter of those were measured as diffusivities, which we multiplied by our own heat capacities. For 19 oxide and nitride films the median was 0.8 too, but that range was 0.5 to 1.6, and it predicted the changes between one laboratory's films no better than assuming none. In–Zn and In–Ga–Zn oxides read 0.45 to 0.75, and no oxide of Hf or Zr could be checked. Other temperatures are nearly unchecked, and the cold values can be much lower still, as Si₃N₄'s was at 100 K.", "numerical_tests": "In tests on three to fourteen oxide cells each, other k-points, a higher cutoff or HSE06 moved the value at 300 K by under 2%. Twice the atoms moved Al₂O₃'s by 2%, and SiO₂'s by −1 ± 8%. VASP's force constants, with our own sum, agreed within 3% in two cells.", "at_300_k_w_per_m_k": 0.807, "its_standard_error_over_the_cells": 0.02, "by_cell_at_300_k_w_per_m_k": {"1": 0.769, "2": 0.778, "3": 0.77, "4": 0.766, "5": 0.879, "6": 0.878}, "thermal_diffusivity_at_300_k_mm2_per_s": 0.347, "by_temperature_w_per_m_k": {"100 K": 0.399, "150 K": 0.556, "200 K": 0.669, "250 K": 0.749, "300 K": 0.807, "400 K": 0.88, "500 K": 0.921, "600 K": 0.946}}, "minimum_thermal_conductivity": {"method": "Cahill and Pohl's formula, for comparison, with the speeds of sound from Voigt's averages of VASP's r²SCAN+rVV10 elastic constants. For those a learned potential proposed how the ions follow a strain.", "known_error": "For about 75 oxides and nitrides, the value at 300 K was a median 1.0 times the measured one, and 0.7 to 1.6 for eight in ten. Such cells' Young's moduli average about a fifth under the measured ones, so the speeds are probably a tenth low.", "longitudinal_and_transverse_speeds_km_per_s": [5.35, 2.86], "at_300_k_w_per_m_k": 0.99, "at_high_temperature_w_per_m_k": 1.1}, "thermodynamics": {"method": "Our harmonic sums over the same r²SCAN+rVV10 modes of our DFT code, at constant volume.", "known_error": "They weren't checked against measurements. They leave out anharmonicity, expansion, the glass transition and the configurational entropy.", "heat_capacity_j_per_g_k": {"100 K": 0.168, "150 K": 0.258, "200 K": 0.328, "250 K": 0.382, "300 K": 0.423, "400 K": 0.478, "500 K": 0.511, "600 K": 0.531}, "vibrational_entropy_at_300_k_j_per_k_and_mole_of_atoms": 18.3, "zero_point_energy_mev_per_atom": 76.2}, "vibrations": {"method": "Our sums over the same harmonic r²SCAN+rVV10 modes and Allen–Feldman diffusivities of our DFT code, with the cells pooled. A participation ratio is 1 where all atoms share a mode's energy equally.", "known_error": "They weren't checked against measurements. In four cells of various glasses, VASP's wavenumbers agreed within about 5 cm⁻¹ (root mean square). So small a cell describes the lowest band poorly, and overstates a localised mode's participation ratio.", "columns": ["per cent of the modes", "their mean diffusivity in mm²/s", "per cent of the conductivity at 300 K", "their mean participation ratio at Γ", "per cent of the infrared intensity at Γ, by the Born charges of every cell"], "by_wavenumber_per_cm": {"0 to 100": [7.5, 0.609, 18.1, 0.2, 0.9], "100 to 200": [17.0, 0.424, 27.7, 0.34, 4.8], "200 to 300": [16.7, 0.327, 19.5, 0.41, 12.2], "300 to 400": [14.0, 0.284, 12.7, 0.38, 18.5], "400 to 500": [13.0, 0.269, 9.7, 0.35, 18.2], "500 to 600": [10.9, 0.269, 6.8, 0.32, 14.1], "600 to 700": [5.9, 0.274, 3.1, 0.24, 6.5], "700 to 800": [4.3, 0.173, 1.2, 0.15, 4.4], "800 to 900": [3.6, 0.101, 0.4, 0.08, 6.3], "900 to 1000": [4.4, 0.128, 0.5, 0.11, 7.7], "1000 to 1100": [2.4, 0.146, 0.2, 0.06, 5.8], "1100 to 1200": [0.2, 0.052, 0.0, 0.02, 0.6]}}, "dielectric_response": {"method": "Perturbation theory in r²SCAN+rVV10 by our DFT code, on a shifted 2×2×2 mesh, with the ions' part from the harmonic modes at Γ. One soft mode can dominate that part in a cell, so these are medians over every cell.", "known_error": "These weren't themselves checked against measurements. In 356 oxide cells both constants were a median 2% above those of a method in VASP, whose static constant erred by about 25% against measured oxides. That one was 1.6 to 1.8 times too high for five of nine films with much La or Zr, and only 0.4 to 0.6 of the four highest measured constants, those of Nb₂O₅, SrTa₂O₆, LaLuO₃ and a bismuth borate.", "electronic_dielectric_constant": 3.94, "static_dielectric_constant": 16.7, "mean_born_charges_e": {"Hf": 4.77, "La": 4.31, "O": -2.31, "Si": 3.52, "Zr": 4.95}}, "run_times": ["r²SCAN+rVV10 relaxation, perturbation theory with a field and Allen–Feldman sums in our DFT code, 6 runs (98 to 103 atoms): 535 to 754 s each on 16 vCPUs (AMD EPYC)."]}